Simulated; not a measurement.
{"formula": "Co2Ge", "space_group": "Pnma", "property": "vacancy", "of": {"defect": "Co vacancy", "site": ["Co", "4c", 0.1743, 0.25, 0.5624], "charge": 0}, "method": {"name": "r²SCAN supercell, relaxed in a fixed cell", "program": "dft", "known_error": "In 25 pure metals the vacancy's energy was 0.3 eV from the measured one on average and up to 1.1 eV off; no alloy or metallic compound was checked, and of magnetic compounds only two oxides, whose O vacancies were 0.3 and 0.9 eV too high."}, "notes": ["It is in a ferromagnetic supercell of 72 atoms that repeats every 9.5 Å.", "An element's sites are numbered in the order in which the structure lists them.", "The remaining notes are on the crystal's structure and ground state.", "r²SCAN puts the magnetic metals Cr, Fe and Co too low in energy beside many of their compounds, so one that has been made can seem unstable, most of all where that element is among its competing phases.", "r²SCAN can give a metal moments that are too large, or that the real one lacks, and can choose the wrong order."], "caution": "Some of these results are doubtful; see the notes after them.", "structure": {"cell": {"a": 4.988, "b": 3.819, "c": 7.144}, "sites": [["Co", "4c", 0.0365, 0.25, 0.2236], ["Co", "4c", 0.1743, 0.25, 0.5624], ["Ge", "4c", 0.2033, 0.25, 0.8954]], "relaxed_in": "r²SCAN", "starting_structure": "a calculated one from the Materials Project"}, "values": {"formation_energy_with_its_atom_put_in_its_element_eV": 0.34, "the_same_with_no_atom_moved_eV": 0.53, "element_as": "ferromagnetic fcc Co (space group Fm-3m, lower in r²SCAN than its usual form)", "change_of_net_moment_muB": -0.5}, "ground_state": {"method": "r²SCAN", "program": "dft", "energy_above_hull_meV_per_atom": 81, "magnetic_order": "ferromagnetic"}, "notes_on_the_results": {"notes": ["Of the sites that DFT relaxed, the cheapest is Co2.", "Relaxing moves the nearest atoms: 5 Ge by between 0.15 Å inwards and 0.10 Å outwards; 8 Co by between 0.06 Å inwards and 0.06 Å outwards.", "A learned potential (PET-OMat) gave DFT its first guesses, and found no other low minimum by pushing the atoms around this vacancy. Also relaxed: Co1, 0.33 eV higher (its largest move is Ge's 0.08 Å). That comparison is only on the relaxation's coarser k-points.", "The crystal lies above a mixture that has elemental Co, so Co's chemical potential in it may be above the element's, which would raise the energy by as much."]}, "run_times": {"this_property": ["The learned potential PET-OMat, relaxations of a supercell with a vacancy (71 atoms, 2 defect positions): 29 s on 16 vCPUs (AMD EPYC).", "r²SCAN relaxation in a fixed cell, 3 runs (24 k-points, spin-polarised): from 5.5 min (71 atoms, 5 steps) to 6.9 min (71 atoms, 4 steps) on 16 vCPUs (AMD EPYC), summing to 18 min.", "r²SCAN single point, 4 runs (spin-polarised): from 28 s (12 atoms, 144 k-points) to 4.7 min (71 atoms, 24 k-points) on 16 vCPUs (AMD EPYC), summing to 12 min.", "r²SCAN single point (71 atoms, 180 k-points, spin-polarised): 15 min on 32 vCPUs (Intel Xeon).", "Together these used 16 vCPU-hours.", "Its runs, timed or not, include those on the perfect crystal, but not any shared ones behind its element's energy."]}}